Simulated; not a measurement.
{"series": "The open step along [1-100] between (0001) terraces, on the (1 1 -2 11) faces of hcp crystals", "what_changes": "the crystal", "about": "These values are gathered from the members' own records, and the series may have further members that aren't given here. A pair of members is compared in the methods that have both. The methods disagree on it if two put it in opposite orders, each by more than any stated margin, and it's otherwise too close to tell if one is within that margin. Signs are counted likewise. A percentage is null where the mean size is within the margin. Agreement between methods doesn't show that they're right.", "quantities": [{"quantity": "the step's energy, in meV/Å", "methods_and_checks": ["Single points in VASP on PBEsol's structures, each stretched to the method's own bulk lattice, at 0 K and with no reconstruction. The slabs are about 18 Å thick, with 0.3 eV of smearing. The method missed our check against 13 measured step energies: r²SCAN+rVV10 was within 20% on Cu, Ag, Pt and Pb, but far off on TiN(111) and Nb(110). Its dipoles were 28% and 76% under two measured ones."], "members": [{"member": "Ru", "r²SCAN+rVV10": 261.2, "PBEsol": 263.6, "RPBE": 214.4, "LDA": 275.6}, {"member": "Ti", "note": "In r²SCAN+rVV10, spin lowers the thinner slab by 255 meV for each period of step, so that method's values, which are without spin, aren't of its lowest state. The other methods weren't tried with spin.", "r²SCAN+rVV10": 90.0, "PBEsol": 97.6, "RPBE": 81.0, "LDA": 104.2}], "agreement": {"margin": 3.0, "all methods": {"on_each_member's_sign": {"agree": 2, "disagree": 0}, "on_each_pair's_order": {"agree": 1, "disagree": 0}}, "PBEsol against r²SCAN+rVV10": {"on_each_member's_sign": {"agree": 2, "disagree": 0}, "on_each_pair's_order": {"agree": 1, "disagree": 0}, "mean_difference": 5.0, "mean_absolute_difference_as_percent_of_the_mean_size": 2.8, "mean_absolute_difference_in_changes_between_members_as_percent_of_their_mean_size": 3.0}, "RPBE against r²SCAN+rVV10": {"on_each_member's_sign": {"agree": 2, "disagree": 0}, "on_each_pair's_order": {"agree": 1, "disagree": 0}, "mean_difference": -27.9, "mean_absolute_difference_as_percent_of_the_mean_size": 15.9, "mean_absolute_difference_in_changes_between_members_as_percent_of_their_mean_size": 22.1}, "LDA against r²SCAN+rVV10": {"on_each_member's_sign": {"agree": 2, "disagree": 0}, "on_each_pair's_order": {"agree": 1, "disagree": 0}, "mean_difference": 14.3, "mean_absolute_difference_as_percent_of_the_mean_size": 8.1, "mean_absolute_difference_in_changes_between_members_as_percent_of_their_mean_size": 0.1}}}, {"quantity": "the step's dipole, in debye for each period", "methods_and_checks": ["Single points in VASP on PBEsol's structures, each stretched to the method's own bulk lattice, at 0 K and with no reconstruction. The slabs are about 18 Å thick, with 0.3 eV of smearing. The method missed our check against 13 measured step energies: r²SCAN+rVV10 was within 20% on Cu, Ag, Pt and Pb, but far off on TiN(111) and Nb(110). Its dipoles were 28% and 76% under two measured ones."], "members": [{"member": "Ru", "r²SCAN+rVV10": 0.416, "PBEsol": 0.406, "RPBE": 0.381, "LDA": 0.396}, {"member": "Ti", "note": "In r²SCAN+rVV10, spin lowers the thinner slab by 255 meV for each period of step, so that method's values, which are without spin, aren't of its lowest state. The other methods weren't tried with spin.", "PBEsol": 0.742, "RPBE": 0.745, "LDA": 0.701}]}]}